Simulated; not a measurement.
{"formula": "Sm3Cu2CmO8", "space_group": "P4mm", "property": "relaxed structure and formation energy", "method": {"name": "r²SCAN", "program": "our DFT code", "known_error": "On compounds of Pa to Cm in our tests, with or without rVV10, it missed over 50 measured formation enthalpies by 0.07 to 0.08 eV per atom and 147 volumes by 2.2% on average."}, "notes": ["DFT took every step of the relaxation. No distortion of lower symmetry was looked for, except any that an order of spins or orbitals brings, so the crystal may be unstable against one.", "The hull is built from a list of measured and predicted phases of these elements, in the same method. Most of those were relaxed by a learned potential and then loosely by DFT, which in a few left the potential's cell as it was.", "The density takes Cm's mass number as 247.", "The states at the Fermi level are averaged over about 0.1 eV.", "A label such as Sm1 counts that element's sites, in the structure's order.", "Our list of phases has no other structure of this formula, so none was compared.", "Nearly all the compounds of Cm from which the hull is built are copies of like elements' compounds, so a missing competing phase is likelier than usual.", "Sm is calculated as trivalent, with its 4f electrons held in the core, so their moment and levels are left out. Its PAW file is pslibrary's, regenerated with an added f projector that was set by agreement with VASP.", "Curium has no stable isotope, so this crystal is radioactive.", "Without a U, r²SCAN can turn an insulating oxide or halide with moments into a metal.", "r²SCAN can give a metal moments that are too large, or that the real one lacks, and can choose the wrong order."], "structure": {"cell": {"a": 3.91, "c": 12.031}, "sites": [["Sm", "1a", 0, 0, 0], ["Sm", "1a", 0, 0, 0.2974], ["Sm", "1b", 0.5, 0.5, 0.4975], ["Cu", "1a", 0, 0, 0.6463], ["Cu", "1b", 0.5, 0.5, 0.1476], ["Cm", "1b", 0.5, 0.5, 0.7968], ["O", "2c", 0.5, 0, 0.1469], ["O", "2c", 0.5, 0, 0.3968], ["O", "2c", 0.5, 0, 0.6455], ["O", "2c", 0.5, 0, 0.8984]], "relaxed_in": "r²SCAN", "before_relaxation": {"source": "a guess, made by putting other elements into another crystal's structure, with its cell estimated from like compounds, by learned potentials and a fit to DFT's volumes", "space_group": "P4mm", "cell": {"a": 3.918, "c": 11.993}, "sites": [["Sm", "1a", 0, 0, 0], ["Sm", "1a", 0, 0, 0.2996], ["Sm", "1b", 0.5, 0.5, 0.497], ["Cu", "1a", 0, 0, 0.6462], ["Cu", "1b", 0.5, 0.5, 0.1499], ["Cm", "1b", 0.5, 0.5, 0.7992], ["O", "2c", 0.5, 0, 0.1497], ["O", "2c", 0.5, 0, 0.3981], ["O", "2c", 0.5, 0, 0.6463], ["O", "2c", 0.5, 0, 0.9013]]}}, "values": {"formation_energy_eV_per_atom": -2.857, "energy_above_hull_meV_per_atom": 0, "band_gap_eV": 0.0, "states_at_fermi_level_per_eV_per_atom": 0.14, "unenhanced_sommerfeld_coefficient_mJ_per_K2_per_mol_of_atoms": 0.32, "density_g_per_cm3": 8.61, "volume_Å3_per_atom": 13.14, "magnetic_order_without_4f_moments": "antiferromagnetic", "kind_of_order_is_decided_in_this_method": true, "net_moment_without_4f_moments_μB_per_formula_unit": 0.0, "dimensions_of_bonding": 3, "is_polar": true, "nearest_neighbours_Å": {"Cu–O": 1.95, "Sm–O": 2.29, "Cm–O": 2.31}, "neighbours": {"Sm1, Sm2 and Sm3": "8 O (4 at 2.29 to 2.31 and 4 at 2.64 to 2.66 Å) [SmO₈ cube]", "Cu1 and Cu2": "4 O at 1.95 Å [CuO₄ square]", "Cm": "8 O (4 at 2.31 and 4 at 2.67 Å) [CmO₈ cube]", "O1": "2 Cu at 1.95 Å (180° apart) and 4 Sm (2 at 2.64 and 2 at 2.66 Å)", "O2": "4 Sm (2 at 2.29 and 2 at 2.30 Å)", "O3": "2 Cu at 1.95 Å (179° apart), 2 Sm at 2.64 Å and 2 Cm at 2.67 Å", "O4": "2 Sm at 2.31 Å and 2 Cm at 2.31 Å"}, "shortest_distances_of_other_pairs_Å": {"Sm–Cu": 3.29, "Cu–Cm": 3.3, "Sm–Sm": 3.58, "Sm–Cm": 3.6, "Cu–Cu": 3.91, "Cm–Cm": 3.91}, "lowest_mixture_of_other_formulas": [{"formula": "Sm2CuO4", "space_group": "I4/mmm", "share_of_atoms": 0.75, "formation_energy_eV_per_atom": -2.899, "structure_is_from": "the Materials Project"}, {"formula": "CuCm2O4", "space_group": "Cmce", "share_of_atoms": 0.25, "formation_energy_eV_per_atom": -2.733, "structure_is_by_analogy": true}], "energy_above_that_mixture_meV_per_atom": 0}, "notes_on_the_results": {"notes": ["Through its 8 O, Sm1 shares a face with 1 Sm, edges with 4 Sm, 4 Cu and 4 Cm, and corners with 4 Sm. Through its 8 O, Sm2 shares a face with 1 Sm, edges with 8 Sm and 4 Cu, and corners with 4 Sm. Through its 8 O, Sm3 shares a face with 1 Cm, edges with 8 Sm and 4 Cu, and corners with 4 Cm. Through its 4 O, Cu1 shares edges with 4 Sm and 4 Cm, and corners with 4 Cu (Cu–O–Cu 179°). Through its 4 O, Cu2 shares edges with 8 Sm, and corners with 4 Cu (Cu–O–Cu 180°). Through its 8 O, Cm shares a face with 1 Sm, edges with 4 Sm, 4 Cu and 4 Cm, and corners with 4 Sm.", "The formation energy is relative to rhombohedral Sm, fcc Cu, antiferromagnetic distorted double hcp Cm and O₂ molecules.", "The relaxed crystal is itself among the listed phases, one built by analogy with a form of La₃NdCu₂O₈.", "Holding 4f in the core leaves false steps in formation energy from one lanthanide to the next. In our tests against measurement, and relative to La₂O₃, the sesquioxides in plain r²SCAN are bound too weakly by 0.4 eV for each Pr, 0.25 for Nd and 0.1 for Sm, and too strongly by up to 0.1 for Tb to Er and 0.2 for Tm. Gd's and Lu's, with 4f in the valence, are 0.15 and 0.2 too weak on that scale. The steps are smaller in alloys. The energy above the hull mostly cancels these steps. r²SCAN binds monovalent Cu in oxides too weakly against divalent Cu and the metal, by about 0.1 eV for each Cu atom in our test against measurement. So it makes Cu₂O unstable against CuO and Cu, though the real one is stable. A frozen 4f shell overstates the lanthanides' contraction.", "Its Fermi level lies about 2.0 eV below a gap of about 0.5 eV, with 4 holes between them for every 28 atoms.", "Its bands and formation energy have no values with spin–orbit coupling, since VASP, which has to add it for this crystal, doesn't find our DFT code's moments in r²SCAN."]}, "run_times": {"relaxation_and_ground_state": ["Our DFT code, r²SCAN single point, 5 runs (14 atoms, spin-polarised): from 51 s (50 k-points) to 2.0 min (144 k-points, light settings) on 4 vCPUs (Intel Xeon), summing to 8.1 min.", "Our DFT code, r²SCAN single point, 10 runs (spin-polarised): from 20 s (28 atoms, 72 k-points, light settings) to 7.3 min (28 atoms, 252 k-points) on 16 vCPUs (Intel Xeon), summing to 13 min.", "Our DFT code, r²SCAN relaxation, 2 runs (spin-polarised): 4.1 min (14 atoms, 196 k-points, 7 steps) and 9.6 min (28 atoms, 100 k-points, 6 steps) on 16 vCPUs (Intel Xeon).", "Our DFT code, r²SCAN single point with band energies (28 atoms, 252 k-points, bands at 133 k-points, spin-polarised): 5.4 min on 16 vCPUs (Intel Xeon)."]}}